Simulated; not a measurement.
{"formula": "Ti3NiPd2", "space_group": "Cmmm", "property": "plasma frequency and Fermi velocity", "method": {"name": "r²SCAN", "program": "The DFT code and BoltzTraP2 26.3.1", "known_error": "In our tests on 28 metals, its plasma frequencies missed the measured ones by 13% in the median and were mostly too high, most of all in the magnets Fe and FeSn, at 1.7 and 2.6 times the measured."}, "notes": ["The sums over the Fermi surface are at 300 K, without spin–orbit coupling. The plasma frequency is Drude's, unscreened. All electrons are taken to have one mean free path λ, which isn't calculated. Correlations that make electrons heavier are left out.", "These are the figures of the magnetic order that is given, and can change much with that order.", "The remaining notes are on the crystal's structure and ground state.", "r²SCAN can give a metal moments that are too large, or that the real one lacks, and can choose the wrong order."], "caution": "Some of these results are doubtful; see the notes after them.", "structure": {"cell": {"a": 3.966, "b": 11.933, "c": 7.48}, "sites": [["Ti", "4k", 0, 0, 0.2451], ["Ti", "8n", 0, 0.3299, 0.236], ["Ni", "4i", 0, 0.1677, 0], ["Pd", "2b", 0.5, 0, 0], ["Pd", "2c", 0.5, 0, 0.5], ["Pd", "4j", 0, 0.1669, 0.5]], "relaxed_in": "r²SCAN", "starting_structure": "a calculated one from the Alexandria database"}, "values": {"plasma_frequency_eV": 4.39, "rms_fermi_velocity_1e5_m_per_s": 3.39, "resistivity_times_mean_free_path_1e-16_ohm_m2": 9.31, "lowest_plasma_frequency_eV": 4.17, "highest_plasma_frequency_eV": 4.66, "resistivity_times_mean_free_path_along_best_axis_1e-16_ohm_m2": 8.41, "resistivity_times_mean_free_path_along_worst_axis_1e-16_ohm_m2": 10.0}, "ground_state": {"method": "r²SCAN", "program": "dft", "energy_above_hull_meV_per_atom": 50, "magnetic_order": "antiferromagnetic", "kind_of_order_is_decided_in_this_method": false}, "notes_on_the_results": {"notes": ["The plasma frequency is 4.66 eV along c, 4.32 along b and 4.17 along a, with a root mean square of 4.39. On their own k-mesh, these sums have 0.94 states per eV and atom at the Fermi level.", "The resistivity times λ is 8.41 × 10⁻¹⁶ Ω m² along c, 9.65 along b and 10.0 along a, with a harmonic mean of 9.31.", "A check of the slopes at some points suggests that the interpolation makes the plasma frequency about 4% too low.", "The remaining notes are on the crystal's structure and ground state.", "The magnetic order is undecided, since the lowest states are too close to rank with confidence."]}, "run_times": {"this_property": ["r²SCAN single point with band energies, 42 runs (12 atoms, 540 k-points, spin-polarised): from 56 s to 3.3 min (both of those: bands at 438 k-points) on 16 vCPUs, summing to 74 min.", "BoltzTraP2, band interpolation and Boltzmann transport, 4 runs (12 atoms, 22 bands): from 6 s (83 irreducible k-points) to 20 s (1,326 irreducible k-points) on 4 vCPUs (AMD EPYC), summing to 44 s.", "BoltzTraP2, band interpolation and Boltzmann transport, 2 runs (12 atoms, 22 bands): 49 s (3,474 irreducible k-points) and 7.6 min (9,638 irreducible k-points) on 32 vCPUs (AMD EPYC).", "Together these used 24 vCPU-hours."]}}